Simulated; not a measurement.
{"formula": "ErCo4B", "space_group": "P6/mmm", "property": "orbital make-up of the electronic states", "method": {"name": "r²SCAN, with Löwdin's projections of the states", "program": "our DFT code", "known_error": "In our tests on 61 crystals, our DFT code and VASP agreed within 0.05 eV on a centre and 1 point on a share nine times in ten, but another choice of orbitals often changes a share by 10 to 60% of itself, and typically moves a centre by 0.1 eV, or by 0.3 for an early metal's d and 0.7 for a metal's p."}, "notes": ["Our DFT code projects the states on free atoms' orbitals, made orthogonal by Löwdin's method, and our own script averages over energy, so counts and shares are approximate.", "A shell's centre is the mean energy of the middle 80% of its filled states, over all its element's atoms, and its marks are the means around their 10% and 90% points. Its count includes its share of the bonds, so a formally empty shell has one too.", "Energies are from the Fermi level, and states are counted down to −12 eV, or −17 for Er 5d and B 2p. A shell may have gaps between its marks, so its centre is a mean and needn't be a level. Weight in a distant band can pull a mark far out, and the centre too.", "Densities of states are of both spins, and are converged to about 5%, except beside narrow peaks and in dips. Those at the Fermi level are averaged over about 0.1 eV, so beside a steep edge they take in its tail.", "The rest of the states lies in shells that aren't named, such as most elements' outer s, or in no orbital, as between the atoms. Most metals' empty p shells aren't projected on, so their neighbours' counts and shares take in part of that weight.", "The d shell of Er is wide enough to take in part of the neighbours' states, so its weight in the filled states and at the Fermi level can be too high.", "The remaining notes are on the crystal's structure and ground state.", "Er is calculated as trivalent, with its 4f electrons held in the core, so their moment and levels are left out. Its PAW file is pslibrary's, regenerated with an added f projector that was set by agreement with VASP.", "r²SCAN puts the magnetic metals Cr, Fe and Co too low in energy beside many of their compounds, so one that has been made can seem unstable, most of all where that element is among its competing phases.", "r²SCAN can give a metal moments that are too large, or that the real one lacks, and can choose the wrong order."], "caution": "The crystal's structure or ground state is in some doubt; see the notes after the results.", "values": {"filled_shells": {"Er 5d": {"electrons_per_atom": 2.3, "centre_eV": -2.91, "lower_mark_eV": -6.4, "upper_mark_eV": -0.8}, "Co 3d": {"electrons_per_atom": 7.8, "centre_eV": -2.5, "lower_mark_eV": -4.5, "upper_mark_eV": -0.8}, "B 2p": {"electrons_per_atom": 2.7, "centre_eV": -4.28, "lower_mark_eV": -6.6, "upper_mark_eV": -1.5}}, "states_at_the_fermi_level_per_eV_per_atom": 0.57, "mean_states_per_eV_per_atom_in_ranges_from_the_fermi_level": {"−1.5 to 0 eV": 0.97, "−0.3 to 0 eV": 0.64, "0 to 0.3 eV": 0.72, "0 to 1.5 eV": 0.77}, "shares_at_the_fermi_level_percent": {"Co 3d": 74, "Er 5d": 8, "B 2p": 7, "the rest": 11}, "states_at_the_fermi_level_per_eV_per_atom_of_its_element": {"Er 5d": 0.28, "Co 3d": 0.64, "B 2p": 0.23}}, "structure": {"cell": {"a": 4.982, "c": 6.748}, "sites": [["Er", "1a", 0, 0, 0], ["Er", "1b", 0, 0, 0.5], ["Co", "2c", "1/3", "2/3", 0], ["Co", "6i", 0.5, 0, 0.2857], ["B", "2d", "1/3", "2/3", 0.5]], "relaxed_in": "r²SCAN", "starting_structure": "a calculated one from the Materials Project"}, "ground_state": {"method": "r²SCAN", "program": "our DFT code", "energy_above_hull_meV_per_atom": 46, "magnetic_order_without_4f_moments": "ferromagnetic", "kind_of_order_is_decided_in_this_method": false}, "repeats": [{"of": "the analysis of the shells", "report": ["Our own script projected VASP's r²SCAN states of our DFT code's structure on free atoms' orbitals, made orthogonal by Löwdin's method, so counts and shares are approximate.", "Filled states per atom, of the shells that this analysis covers, with their centre, and in brackets their mean energies around the 10% and the 90% mark: Er 5d, 2.4 electrons at −2.98 eV (−6.55 to −0.77); Co 3d, 7.8 electrons at −2.50 eV (−4.52 to −0.78); B 2p, 2.7 electrons at −4.31 eV (−6.64 to −1.54).", "Energies are from the Fermi level, and states are counted down to −12 eV, or −17 for Er 5d and B 2p. A shell may have gaps between its marks, and a little weight in a distant band can pull either one far out. The d shell of Er is wide enough to take in part of its neighbours' states, so its count can be too high."]}, {"of": "the analysis of the Fermi level", "report": ["Our own script projected VASP's r²SCAN states of our DFT code's structure on free atoms' orbitals, made orthogonal by Löwdin's method, so counts and shares are approximate.", "States at the Fermi level, per eV and per atom of each element: Er 5d 0.285, Co 3d 0.626 and B 2p 0.231. So the states there are 8% Er 5d, 73% Co 3d, 7% B 2p and 11% in other orbitals. The d shell of Er is wide enough to take in part of its neighbours' states, so its share can be too high.", "All the states, of both spins, per eV and atom: 0.568 at the Fermi level. Below it they average 0.638 over 0.3 eV and 0.970 over 1.5 eV, and above it 0.707 and 0.774.", "Within 1.5 eV of the Fermi level, and averaged over about 0.1 eV, that density is highest (1.65) at the lower end of that range. It is lowest (0.56) at the upper end of that range."]}], "notes_on_the_results": {"notes": ["Within 1.5 eV of the Fermi level the density of states, per eV and atom and averaged over about 0.1 eV, is highest (1.65) at the lower end of that range. Within 1.5 eV of the Fermi level it is lowest (0.55) at the upper end of that range.", "The remaining notes are on the crystal's structure and ground state.", "The magnetic order is undecided, since no other order was obtained on this structure.", "A distortion to a lower symmetry strains the crystal by up to 1.3% and shifts atoms by up to 0.03 Å, which is averaged out in the structure that is given."]}, "run_times": {"this_property": ["Our DFT code, r²SCAN single point with density of states (12 atoms, 384 k-points, 2,250-point k-mesh for the density of states, spin-polarised): 90 s on 16 vCPUs (AMD EPYC)."]}}